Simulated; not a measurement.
{"formula": "MnTaS4", "space_group": "Pmn2_1", "property": "relaxed structure and formation energy", "method": {"name": "r²SCAN+rVV10", "program": "dft", "known_error": "On layered crystals in our tests, it missed measured formation enthalpies by 0.08 eV per atom and volumes by 1.9% on average. Its competing phases and elements may have used any of our builds. Put on one zero, their energies agreed within 0.13 meV per atom in nine of ten, but about one magnetic run in fifty ended in another state."}, "notes": ["The values with spin–orbit coupling rest on a further run, with no atom moved and the spins started along c. All the others leave it out.", "The hull is built from a list of measured and predicted phases of these elements, in the same method. Most of those were relaxed by a learned potential and then loosely by DFT, which in a few left the potential's cell as it was.", "In our tests the cohesive energies of 22 transition metals missed by 0.4 eV per atom on average, and a compound carries its elements' errors in proportion.", "The states at the Fermi level are averaged over about 0.1 eV.", "A label such as Mn1 counts that element's sites, in the structure's order.", "The formation energy is relative to antiferromagnetic δ-Mn (lower in r²SCAN+rVV10 than its usual form), bcc Ta and orthorhombic S₈.", "Our list of phases has no other structure of this formula, so none was compared.", "Without a U, r²SCAN+rVV10 can turn an insulating sulfide or selenide with moments into a metal, as r²SCAN did GaV₄S₈ in our tests, though most such metals had no gap in HSE06 either.", "r²SCAN+rVV10 can give a metal moments that are too large, or that the real one lacks, and can choose the wrong order."], "caution": "Some of these results are doubtful; see the notes after them.", "values": {"formation_energy_eV_per_atom": -0.98, "energy_above_hull_meV_per_atom": 32, "cohesive_energy_eV_per_atom": 5.0, "band_gap_eV": 0.0, "states_at_fermi_level_per_eV_per_atom": 0.31, "unenhanced_sommerfeld_coefficient_mJ_per_K2_per_mol_of_atoms": 0.73, "density_g_per_cm3": 5.26, "volume_Å3_per_atom": 19.15, "magnetic_order": "ferromagnetic", "kind_of_order_is_decided_in_this_method": false, "net_moment_μB_per_formula_unit": 2.98, "formation_energy_with_spin_orbit_eV_per_atom": -0.977, "band_gap_with_spin_orbit_eV": 0.0, "states_at_fermi_level_with_spin_orbit_per_eV_per_atom": 0.31, "dimensions_of_bonding": 2, "is_polar": true, "nearest_neighbours_Å": {"Mn–S": 2.33, "Ta–S": 2.46}, "neighbours": {"Mn1 and Mn2": "6 S at 2.33 to 2.36 Å [MnS₆ octahedron]", "Ta1 and Ta2": "6 S at 2.46 to 2.47 Å and 2 Ta at 3.25 Å [TaS₆ octahedron, angles 86 to 97°]", "S1 and S7": "3 Mn at 2.33 to 2.34 Å", "S2 and S4": "1 Mn at 2.36 Å and 2 Ta at 2.46 to 2.47 Å", "S3 and S5": "3 Ta at 2.46 Å", "S6 and S8": "2 Mn at 2.35 to 2.36 Å and 1 Ta at 2.47 Å"}, "shortest_distances_of_other_pairs_Å": {"Mn–Mn": 3.36, "Mn–Ta": 3.41}, "lowest_mixture_of_other_formulas": [{"formula": "MnS2", "space_group": "P-3m1", "share_of_atoms": 0.417, "formation_energy_eV_per_atom": -0.8, "structure_is_by_analogy": true}, {"formula": "MnTa4S8", "space_group": "P6_3/mmc", "share_of_atoms": 0.361, "formation_energy_eV_per_atom": -1.285, "structure_is_from": "the Materials Project"}, {"formula": "TaS3", "space_group": "P2_1/m", "share_of_atoms": 0.222, "formation_energy_eV_per_atom": -0.964, "structure_is_from": "the Materials Project"}], "energy_above_that_mixture_meV_per_atom": 32}, "structure": {"cell": {"a": 3.366, "b": 11.644, "c": 11.723}, "sites": [["Mn", "2a", 0, 0.0382, 0], ["Mn", "2a", 0, 0.2115, 0.4984], ["Ta", "2a", 0, 0.5316, 0.9969], ["Ta", "2a", 0, 0.7072, 0.5012], ["S", "2a", 0, 0.0448, 0.3891], ["S", "2a", 0, 0.1998, 0.8784], ["S", "2a", 0, 0.3715, 0.1331], ["S", "2a", 0, 0.374, 0.6192], ["S", "2a", 0, 0.5464, 0.3655], ["S", "2a", 0, 0.7097, 0.8818], ["S", "2a", 0, 0.8714, 0.1095], ["S", "2a", 0, 0.884, 0.6175]], "relaxed_in": "r²SCAN+rVV10", "before_relaxation": {"source": "a guess, made by putting other elements into another crystal's structure, and relaxing or resizing it with learned potentials", "space_group": "Pmn2_1", "cell": {"a": 3.372, "b": 11.626, "c": 13.216}, "sites": [["Mn", "2a", 0, 0.0236, 0], ["Mn", "2a", 0, 0.2299, 0.4968], ["Ta", "2a", 0, 0.5206, 0.9962], ["Ta", "2a", 0, 0.7232, 0.5001], ["S", "2a", 0, 0.0613, 0.4018], ["S", "2a", 0, 0.1836, 0.891], ["S", "2a", 0, 0.3575, 0.1159], ["S", "2a", 0, 0.3884, 0.6066], ["S", "2a", 0, 0.5606, 0.3803], ["S", "2a", 0, 0.6952, 0.891], ["S", "2a", 0, 0.8546, 0.0954], ["S", "2a", 0, 0.8991, 0.6049]]}}, "notes_on_the_results": {"notes": ["DFT reaches this structure both by itself and after a learned potential has taken the relaxation's first steps. No distortion of lower symmetry was looked for, except any that an order of spins or orbitals brings, so the crystal may be unstable against one.", "Through its 6 S, each Mn shares edges with 4 Mn and 2 Ta. Through its 6 S, each Ta shares edges with 2 Mn and 4 Ta.", "The strongest bonds, judged by their lengths, form layers, and the shortest contact between those is S–S at 3.40 Å.", "The magnetic order is undecided, since the lowest states are too close to rank with confidence."]}, "run_times": {"relaxation_and_ground_state": ["The learned potential PET-OMat, first guess at the structure, which DFT may not use (24 atoms): 10 s on 4 vCPUs (Intel Xeon).", "r²SCAN+rVV10 single point, 2 runs (24 atoms, 16 k-points, spin-polarised): 54 to 66 s each on 4 vCPUs (AMD EPYC).", "r²SCAN+rVV10 single point, 24 runs (light settings): from 16 s (24 atoms, 108 k-points) to 74 s (48 atoms, 48 k-points, spin-polarised) on 16 vCPUs (AMD EPYC), summing to 17 min.", "r²SCAN+rVV10 relaxation, 7 runs (24 atoms, spin-polarised): from 33 s (32 k-points, 5 steps) to 3.9 min (108 k-points, 13 steps) on 16 vCPUs (AMD EPYC), summing to 11 min.", "r²SCAN+rVV10 single point with band energies (24 atoms, 180 k-points, bands at 129 k-points, spin-polarised): 1.7 min on 16 vCPUs (AMD EPYC).", "r²SCAN+rVV10 single point with density of states (24 atoms, 48 k-points, 384-point k-mesh for the density of states, spin-polarised): 60 s on 16 vCPUs (AMD EPYC).", "r²SCAN+rVV10+SOC single point with density of states (24 atoms, 48 k-points, 384-point k-mesh for the density of states): 11 min on 16 vCPUs (AMD EPYC).", "Together these used 11 vCPU-hours."]}}